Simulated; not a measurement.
{"formula": "In2TiO5", "space_group": "Pnma", "property": "Seebeck coefficient against doping and temperature", "of": {"carriers": "holes"}, "method": {"name": "Boltzmann equation at a constant relaxation time, on r²SCAN's bands with spin–orbit coupling", "program": "The DFT code and BoltzTraP2 26.3.1", "known_error": "In our only tests with gaps over 1 eV in r²SCAN, on three oxides and TiCoSb, whose gaps reach 2.2 eV, it fell short of all 14 measured coefficients, typically by a third. Our checks add no k-points between the lines that a note describes, so a value can occasionally be off by several times what they show, above all where many bands cross near an edge, as in a supercell."}, "notes": ["Each mass is that of one parabolic band with as many holes and the same conductivity or Seebeck coefficient.", "The values without an axis are for grains of all orientations side by side.", "While one sign of carrier conducts, the coefficient depends on how the relaxation time changes with energy, and not on its length. The second set of values has scattering in proportion to the density of states, which in doped crystals missed measurements by more, nearly always falling short, and sometimes had the wrong sign.", "Doping only moves the Fermi level in the static crystal's bands, which is crude at 10²¹ per cm³. Phonon drag and polarons are left out, and whether the crystal can be so doped or so heated isn't calculated.", "The remaining notes are on the crystal's structure and ground state.", "The gap in r²SCAN is typically 20 to 30% too narrow, by our tests."], "caution": "Some of these results are doubtful; see the notes after them.", "structure": {"cell": {"a": 7.277, "b": 3.5, "c": 14.955}, "sites": [["In", "4c", 0.0999, 0.25, 0.0835], ["In", "4c", 0.1725, 0.25, 0.7395], ["Ti", "4c", 0.1088, 0.25, 0.4222], ["O", "4c", 0.2411, 0.25, 0.3195], ["O", "4c", 0.3464, 0.25, 0.4957], ["O", "4c", 0.3714, 0.25, 0.1487], ["O", "4c", 0.4264, 0.25, 0.9545], ["O", "4c", 0.4391, 0.25, 0.6756]], "relaxed_in": "r²SCAN", "starting_structure": "a calculated one from the Materials Project"}, "values": {"net_doping_per_cm3": [1e+18, 1e+19, 1e+20, 1e+21], "seebeck_coefficient_microvolt_per_K": {"300 K": [792, 594, 395, 199], "600 K": [863, 665, 466, 270], "900 K": [905, 706, 508, 311]}, "seebeck_coefficient_with_scattering_by_density_of_states_microvolt_per_K": {"300 K": [760, 561, 363, 170], "600 K": [849, 651, 453, 258], "900 K": [904, 705, 507, 311]}, "seebeck_coefficient_by_axis_microvolt_per_K": {"a": {"300 K": [781, 583, 384, 188], "600 K": [844, 646, 448, 250], "900 K": [884, 685, 487, 289]}, "b": {"300 K": [799, 601, 403, 206], "600 K": [875, 677, 478, 282], "900 K": [916, 717, 519, 322]}, "c": {"300 K": [null, null, null, null], "600 K": [null, null, null, null], "900 K": [null, null, null, null]}}, "conductivity_over_relaxation_time_1e18_per_ohm_m_s": {"300 K": [0.0052, 0.052, 0.51, 4.7], "600 K": [0.0033, 0.033, 0.32, 3.1], "900 K": [0.0026, 0.026, 0.26, 2.5]}, "conductivity_over_relaxation_time_by_axis_1e18_per_ohm_m_s": {"a": {"300 K": [0.0082, 0.082, 0.81, 7.2], "600 K": [0.0046, 0.046, 0.46, 4.3], "900 K": [0.0033, 0.033, 0.33, 3.2]}, "b": {"300 K": [0.0059, 0.059, 0.58, 5.4], "600 K": [0.004, 0.04, 0.4, 3.8], "900 K": [0.0034, 0.034, 0.34, 3.3]}, "c": {"300 K": [null, null, null, null], "600 K": [null, null, null, null], "900 K": [null, null, null, null]}}, "fermi_level_below_the_valence_band_top_eV": {"300 K": [-0.19, -0.13, -0.07, -0.01], "600 K": [-0.43, -0.31, -0.19, -0.07], "900 K": [-0.68, -0.51, -0.33, -0.14]}, "conductivity_mass_in_electron_masses": {"300 K": [5.4, 5.5, 5.5, 6.0], "600 K": [8.7, 8.7, 8.7, 9.1], "900 K": [11, 11, 11, 11]}, "seebeck_mass_in_electron_masses": {"300 K": [10, 10, 10, 9.5], "600 K": [8.8, 8.8, 8.7, 8.6], "900 K": [8.1, 8.1, 8.1, 8.0]}, "highest_power_factor_over_relaxation_time_1e10_W_per_m_K2_s": {"300 K": 18, "600 K": 22, "900 K": 24}, "doping_at_that_power_factor_per_cm3": {"300 K": 1e+21, "600 K": 1e+21, "900 K": 1e+21}, "seebeck_coefficient_at_that_power_factor_microvolt_per_K": {"300 K": 199, "600 K": 270, "900 K": 311}, "gap_of_these_bands_eV": 2.75}, "ground_state": {"method": "r²SCAN", "program": "dft", "energy_above_hull_meV_per_atom": 0, "magnetic_order": "none"}, "notes_on_the_results": {"notes": ["The holes are so heavy that they may hop rather than move in bands, which the calculation assumes.", "The bands have a gap of 2.75 eV, against a gap of 2.75 eV without spin–orbit coupling.", "The sums count the calculated bands' states within 1.2 eV of the band edges, with BoltzTraP2's limit on the Fermi function's argument (fd._FD_XMAX) set to 60. For the second set, our script finds the mean squared velocity at each energy in bins of 0.005 meV, on up to eight randomly shifted k-meshes.", "BoltzTraP2 interpolated the bands from 531 k-points that symmetry leaves distinct, and misses further points near the edges by about 3 meV. The crystal's lattice planes lie up to 15.0 Å apart, so each k-point near a band edge was put on a line of 16 across the zone, at right angles to those planes. As a check, the sums were repeated with lines of half as many, and with a Fourier series that is smoother from one line to the next, each time with other random shifts. That changes the given tables of Seebeck coefficients and conductivities by 3% or less, with a coefficient's size taken as at least 86 μV/K and at most 500. Any that it changes by over 5%, or doesn't give, is null, as is an axis's coefficient wherever its conductivity is. So is any mass or power factor that rests on one, or itself changes by over 10%, or whose best doping isn't settled.", "The highest power factor is sought among the dopings of 10¹⁷ to 10²¹ per cm³ that give the coefficient the carriers' own sign, and leave the Fermi level within 0.5 eV of the gap. At 300, 600 and 900 K it is still rising at one of those limits."]}, "run_times": {"this_property": ["r²SCAN+SOC single point with band energies, 6 runs (32 atoms, 30 k-points): from 40 s (bands at 30 k-points) to 4.0 min (bands at 140 k-points) on 16 vCPUs, summing to 13 min.", "BoltzTraP2, band interpolation and Boltzmann transport, 3 runs (32 atoms, 27 bands): from 21 s (290 irreducible k-points) to 39 s (531 irreducible k-points) on 4 vCPUs (AMD EPYC), summing to 96 s.", "Together these used 3.5 vCPU-hours."]}}